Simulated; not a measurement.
{"formula": "La2Ni2Pd5In", "space_group": "P4/mbm", "property": "optical response and colour of a metal", "method": {"name": "r²SCAN", "program": "dft", "known_error": "In our tests on 21 metals, its reflectance near 633 nm missed the measured one by 4 percentage points in the median, but by 19 to 28 in copper, TiN and AuAl₂, and in an earlier test by 38 in VN."}, "notes": ["The spectrum is that of independent particles, without local fields or spin–orbit coupling. The free electrons' damping isn't calculated, but taken as 0.1 eV. The transitions between bands are smeared by 0.1 eV, and their lifetimes, which would smooth peaks and dips, are left out.", "A reflectance is a flat surface's at normal incidence, and the colour is that of its mirror reflection in daylight. They and ε are means over polarisations. The film is free-standing and has that mean ε, and the sunlight is AM1.5G. The sphere is far smaller than the wavelength, and a value for a range is a mean over photon energy.", "r²SCAN misplaces the f levels of La, so the transitions from or to them are unreliable.", "The lowest plasmon is taken as the first energy at which ε₁ rises through zero with an ε₂ under 2, or under 5 if that zero is sharp. The strongest peak of energy loss can lie far higher. Over 8 eV ε₁ often grazes zero, so the plasmon can be many eV wide, and another zero could have counted. Its energy hasn't been tested against measurement."], "values": {"unscreened_plasma_energy_of_free_electrons_eV": 2.47, "least_unscreened_plasma_energy_over_polarisations_eV": 1.9, "polarisation_of_plasmon_and_onset": "along c", "lowest_plasmon_eV": 11.01, "interband_onset_eV": null, "reflectance_percent": {"450 nm": 52, "550 nm": 53, "633 nm": 57, "650 nm": 57}, "permittivity_at_633_nm": {"ε1": -1.4, "ε2": 23}, "interband_ε2": {"0.5 eV": 81, "0.75 eV": 43, "1 eV": 35, "1.25 eV": 28, "1.5 eV": 27, "2 eV": 22, "3 eV": 14, "5 eV": 8.1}, "plasmonic_quality_−ε1/ε2_at_633_nm": 0.06, "colour_CIELAB": {"L*": 78, "a*": 2, "b*": 2, "C*": 3}, "sunlight_absorbed_by_an_opaque_piece_percent": 43, "daylight_through_a_10_nm_film_percent": 23, "width_of_hyperbolic_range_eV": 0.0, "absorption_of_a_small_sphere_in_water_um2_per_um3": {"400 to 700 nm": 15, "700 to 1350 nm": 4.6}, "mean_interband_ε2_from_800_to_2500_nm": 39}, "structure": {"cell": {"a": 9.381, "c": 4.043}, "sites": [["La", "4g", 0.1717, 0.6717, 0], ["Ni", "4g", 0.3731, 0.8731, 0], ["Pd", "2c", 0, 0.5, 0.5], ["Pd", "8j", 0.0701, 0.2081, 0.5], ["In", "2a", 0, 0, 0]], "relaxed_in": "r²SCAN", "starting_structure": "a calculated one from the Alexandria database"}, "ground_state": {"method": "r²SCAN", "program": "dft", "energy_above_hull_meV_per_atom": 23, "magnetic_order": "none"}, "notes_on_the_results": {"notes": ["The free electrons' plasma energy is 2.47 eV (1.9 across c and 3.3 along c). The plasmon is given for light polarised along c, where the crystal conducts best. That polarisation's ε₁ first rises through zero at 0.91 eV, but with an ε₂ of 26 that is too damped to count as a plasmon. The lowest zero that is sharp, or has little loss, is the plasmon at 11.01 eV.", "For light polarised along c, the ε₂ of the transitions between bands is already over 1 at 0.3 eV, the lowest energy that is looked at, so no onset is given. A clear window, in which it stays under 1 just above the plasmon, is looked for only where the plasmon lies under 5 eV.", "At 633 nm, depending on the polarisation, it reflects 55% across c and 61% along c, a contrast of 5 points by the unrounded values.", "The absorption of a small sphere of it in water has no strong, clear peak between 0.5 and 5 eV, but rises to 65 μm² per μm³ by 5 eV. The sphere's plasmon needs ε₁ near −3.5 and a small ε₂.", "From 2.02 eV to 2.56 eV, ε₁ is negative for one polarisation and positive for another, and that is the widest of several such stretches. But to count as hyperbolic it has to be larger in size than ε₂ in both, and no such range is 0.05 eV wide. Within that stretch it comes nearest at 2.32 eV, where ε is 3.2 + 19i across c and −4.4 + 16i along c."]}, "run_times": {"this_property": ["r²SCAN single point with independent-particle optics (20 atoms, 192 k-points, 96-point k-mesh for the optics, 386 bands, k·p interpolation between the k-points): 8.3 min on 4 vCPUs (Intel Xeon)."]}}